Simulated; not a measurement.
{"formula": "Rb3Sr2PaTe6", "space_group": "C2/m", "property": "effective masses", "method": {"name": "r²SCAN+rVV10 without spin–orbit coupling or phonons, as the bare bands' conductivity masses, averaged over each edge's carriers at 300 K", "program": "The DFT code and BoltzTraP2 26.3.1"}, "notes": ["A carrier's mass is the harmonic mean over directions.", "The distance to the next band is the least at one k-point, among the states within 0.1 eV of the edge.", "A density-of-states mass gives the effective density of states at 300 K, and can lie under the conductivity mass where a band isn't parabolic.", "Values are capped at 50 mₑ. A heavier mass is only rough, and the interpolation's noise can make it far too light.", "In reality an actinide's 5f bands are much changed by spin–orbit coupling and by correlation, which are left out, so the figures for any edge that is made of them are only a rough guide.", "Coordinates of k are in the reciprocal axes of the conventional cell.", "The remaining notes are on the crystal's structure and ground state.", "Few compounds of Pa have been made, so a missing competing phase is likelier than usual.", "The gap in r²SCAN+rVV10 is typically 20 to 30% too narrow, by our tests.", "With spin–orbit coupling a gap in r²SCAN+rVV10 is usually too narrow, so it needn't be nearer the real one than the gap without."], "caution": "Some of these results are doubtful; see the notes after them.", "values": {"electron_mass_mₑ": "over 50", "electron_masses_by_direction_mₑ": {"along a": "over 50", "along b": "over 50", "normal to the ab plane": "over 50"}, "electron_density_of_states_mass_mₑ": 23, "effective_density_of_conduction_states_at_300_K_per_cm3": 2.8e+21, "conduction_bottom_at": "zone-boundary point k = (0, 1, 0.5)", "distance_to_the_next_conduction_band_eV": 0.13, "hole_mass_mₑ": 3.2, "hole_masses_by_direction_mₑ": {"at 9° from a": 2.1, "along b": 2.8, "at 9° from the normal to the ab plane": 9.2}, "hole_density_of_states_mass_mₑ": 6.9, "effective_density_of_valence_states_at_300_K_per_cm3": 4.5e+20, "valence_top_at": "zone-boundary point k = (0, 1, 0.5)", "distance_to_the_next_valence_band_eV": 0.0}, "structure": {"cell": {"a": 8.136, "b": 14.066, "c": 8.801, "beta": 107.92}, "sites": [["Rb", "2a", 0, 0, 0], ["Rb", "4g", 0, 0.3247, 0], ["Sr", "4h", 0, 0.1655, 0.5], ["Pa", "2d", 0, 0.5, 0.5], ["Te", "4i", 0.2661, 0, 0.7102], ["Te", "8j", 0.222, 0.3467, 0.7069]], "relaxed_in": "r²SCAN+rVV10", "starting_structure": "a calculated one from the Alexandria database"}, "ground_state": {"method": "r²SCAN+rVV10", "program": "dft", "energy_above_hull_meV_per_atom": 0, "magnetic_order": "none"}, "notes_on_the_results": {"notes": ["Electrons, whose edge lies at the zone-boundary point k = (0, 1, 0.5): 210 mₑ along a, 210 along b and 1100 normal to the ab plane, with a harmonic mean of 290. Their density-of-states mass, with all bands and valleys, is 23.4 mₑ. At the edge's own wavevector, the next band lies 0.22 eV higher. Among the states within 0.1 eV of the edge, that vertical distance falls to about 0.13 eV.", "With spin–orbit coupling the valence top is at Γ, so the holes' masses may differ from these."], "on_the_method": {"known_error": "We have no test on bands as narrow as its electrons' and holes', whose masses depend strongly on the functional, and whose real carriers often hop as small polarons."}}, "run_times": {"this_property": ["r²SCAN+rVV10 single point with band energies, 6 runs (12 atoms, 3×3×3 k-mesh): from 6 s (bands at 25 k-points) to 45 s (bands at 320 k-points) on 16 vCPUs, summing to 2.6 min.", "BoltzTraP2, band interpolation and Boltzmann transport (12 atoms, 14 bands, 526 irreducible k-points): 34 s on 4 vCPUs (AMD EPYC).", "Together these used 44 vCPU-minutes."]}}